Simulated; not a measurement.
{"formula": "SrPtIn6", "space_group": "P4/mmm", "property": "surface energy and work function", "of": {"face": "(0 0 1)", "terminations": ["Sr, with In at 1.38 Å beneath it as cut", "In, with 2 In at 1.77 Å beneath it as cut"]}, "method": {"name": "r²SCAN on a slab", "program": "dft", "known_error": "In our r²SCAN tests, work functions were 0.2 eV too low on average and up to 0.7 (37 faces of 16 crystals), and five elements' mean surface energies within 21% of measurement; compounds' are untested."}, "notes": ["The surface stress is rough: in our test on one face of a metal, it went from 0.8 to 1.9 N/m with the mesh and the thickness.", "The cut breaks 36.1 Sr–In (3.60 to 3.93 Å) and 4.5 In–In (2.76 Å) bonds per nm², for the two new faces together.", "The slab's two sides differ, so its energy and stress are their means, and any pair of numbers is in the order of the terminations.", "The slab is bare and stoichiometric. A learned potential (PET-OMat) chose its cut and starting positions, from which r²SCAN relaxed it, with its middle held. A reconstruction may have been missed, and no other thickness was tried.", "The values leave out spin–orbit coupling."], "values": {"mean_surface_energy_J_per_m2": 0.67, "work_function_eV": [2.61, 4.42], "mean_tensile_surface_stress_averaged_over_directions_N_per_m": 0.9, "outer_atoms_move_out_from_slab_middle_A": [{"Sr": -0.62}, {"In": 0.39}]}, "structure": {"cell": {"a": 4.709, "c": 9.338}, "sites": [["Sr", "1a", 0, 0, 0], ["Pt", "1b", 0, 0, 0.5], ["In", "2h", 0.5, 0.5, 0.1478], ["In", "4i", 0, 0.5, 0.3371]], "relaxed_in": "r²SCAN", "starting_structure": "a calculated one from the Open Quantum Materials Database", "slab": {"atoms": 16, "thickness_A": 18.7, "surface_cell": {"a": 4.71, "b": 4.71, "gamma": 90.0}}}, "ground_state": {"method": "r²SCAN", "program": "dft", "energy_above_hull_meV_per_atom": 5, "magnetic_order": "none"}, "notes_on_the_results": {"notes": ["Another cut of this face gives 0.62 J/m²."]}, "run_times": {"this_property": ["The learned potential PET-OMat, first guess at the structure, which DFT may not use (8 atoms): 13 s on 4 vCPUs (Intel Xeon).", "The learned potential PET-OMat, screening and relaxations of candidate slabs, 3 runs (at most 112 atoms): from 35 s (1 face) to 4.5 min (12 faces) on 16 vCPUs (Intel Xeon), summing to 5.8 min.", "r²SCAN relaxation in a fixed cell, 6 runs (cell with vacuum): from 20 s (16 atoms, 64 k-points, 4 steps) to 53 s (32 atoms, 24 k-points, 5 steps) on 16 vCPUs, summing to 4.1 min.", "r²SCAN single point, 8 runs: from 18 s (8 atoms, 1,200 k-points) to 60 s (32 atoms, 60 k-points, cell with vacuum) on 16 vCPUs, summing to 5.3 min.", "r²SCAN single point, 2 runs (8 atoms, 1,008 k-points): 26 to 46 s each on 4 vCPUs (Intel Xeon).", "Together these used 4.2 vCPU-hours.", "These runs were for 6 cuts of its faces together."]}}